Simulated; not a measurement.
{"formula": "AuSiAs", "space_group": "R3m", "property": "spin–orbit splittings at the band edges", "method": {"name": "r²SCAN with spin–orbit coupling", "program": "dft", "known_error": "In our tests on 11 semiconductors with no atom heavier than tellurium, r²SCAN's split-off energies were typically 5% under the measured ones (in Carrier and Wei, arXiv:cond-mat/0403409), while its gaps are usually too narrow, and its spin splittings have had only one test against measurement (Sakano et al., arXiv:1205.3005)."}, "notes": ["The bands, and so the gap, were made self-consistent with spin–orbit coupling, with no atom moved.", "Coordinates of k are in the reciprocal axes of the conventional cell.", "The remaining notes are on the crystal's structure and ground state.", "With spin–orbit coupling a gap in r²SCAN is usually too narrow, so it needn't be nearer the real one than the gap without."], "caution": "The crystal's structure or ground state is in some doubt; see the notes after the results.", "values": {"r²SCAN_gap_without_the_coupling_eV": 1.03, "r²SCAN_gap_with_the_coupling_eV": 0.81, "valence_top_at": "Γ", "conduction_bottom_at": "near k = (0, 0.44, 0.37)", "valence_spin_splitting_meV": 0, "valence_spin_splitting_coefficient_α_eV_Å": "under 0.05", "conduction_spin_splitting_meV": 120}, "structure": {"cell": {"a": 3.65, "c": 17.674}, "sites": [["Au", "3a", 0, 0, 0], ["Si", "3a", 0, 0, 0.1309], ["As", "3a", 0, 0, 0.8592]], "relaxed_in": "r²SCAN", "starting_structure": "a guess, made by putting other elements into another crystal's structure, and relaxing or resizing it with learned potentials"}, "ground_state": {"method": "r²SCAN", "program": "dft", "energy_above_hull_meV_per_atom": 74, "magnetic_order": "none"}, "notes_on_the_results": {"notes": ["Without the coupling, neither edge is a threefold level that lies clear of the other bands, so no split-off energy is given.", "Spins at the valence edge: the band's two branches lie within 1 meV of each other. Near Γ they have no splitting that is linear in k, or one with a coefficient under 0.05 eV Å. The fit gives about 0.035, which is too small to be resolved here.", "Spins at the conduction edge: the band's two branches lie 117 meV apart. The edge is a valley away from the k-points at which time reversal makes them meet, so it has no linear coefficient.", "The remaining notes are on the crystal's structure and ground state.", "The crystal lies 74 meV per atom above another structure of this formula, one from our own calculations in space group Cc.", "At its size, the gap in r²SCAN is typically 20 to 40% too narrow, by our tests, and can be under half the real one."]}, "run_times": {"this_property": ["r²SCAN+SOC single point with band energies (3 atoms, 196 k-points, with a search for the band edges over many further k-points): 24 s on 4 vCPUs (Intel Xeon)."]}}